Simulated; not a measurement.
{"formula": "LiTl3Cr2Cl9", "space_group": "P-3m1", "property": "electric field gradients and quadrupole couplings", "method": {"name": "r²SCAN+U (U = 1 eV on Cr)", "program": "dft", "known_error": "In our tests on 74 crystals, none a known magnet or with a U, 83 quadrupole couplings lay typically 10% from the measured ones, but small ones can be far off, and in four salts with nearly degenerate d orbitals Fe's Mössbauer splittings were mostly 1.6 to 3 times too large."}, "notes": ["The gradients are for atoms at rest. Vzz is the tensor's principal value of largest size. A coupling is the size of eQVzz/h, for the isotope's tabulated quadrupole moment Q (Stone, IAEA, INDC(NDS)-0833, 2021). A site's number counts its element's sites in the structure's order.", "Spin–orbit coupling is left out, which can move the gradients at and beside Tl. In our tests it moved some heavy elements' by next to nothing, and Bi's in Bi₂Se₃ by over half.", "We haven't compared a gradient at Tl1 and Tl2 with measurement, so the known error doesn't cover it.", "The remaining notes are on the crystal's structure and ground state.", "In our tests on five chlorides and bromides, the gap in r²SCAN with a U was up to 1.5 eV too narrow.", "r²SCAN+U can choose the wrong magnetic order, or give one to a crystal that really has none."], "caution": "Some of these results are doubtful; see the notes after them.", "values": {"sites": {"Li": {"Vzz_1e21_V_per_m2": -0.056, "asymmetry": 0.05, "isotope": "7Li", "quadrupole_coupling_size_MHz": 0.055, "highest_NQR_line_MHz": 0.027}, "Tl1": {"Vzz_1e21_V_per_m2": -1.91, "asymmetry": 0.32}, "Tl2": {"Vzz_1e21_V_per_m2": 0.77, "asymmetry": 1.0}, "Cr": {"Vzz_1e21_V_per_m2": -5.37, "asymmetry": 0.02, "isotope": "53Cr", "quadrupole_coupling_size_MHz": 19.5, "highest_NQR_line_MHz": 9.74}, "Cl1": {"Vzz_1e21_V_per_m2": 15.7, "asymmetry": 0.07, "Vzz_axis": "towards a neighbouring Cr", "isotope": "35Cl", "quadrupole_coupling_size_MHz": 31.0, "highest_NQR_line_MHz": 15.5}, "Cl2": {"Vzz_1e21_V_per_m2": 10.8, "asymmetry": 0.06, "Vzz_axis": "along its bonds to Cr and Li", "isotope": "35Cl", "quadrupole_coupling_size_MHz": 21.4, "highest_NQR_line_MHz": 10.7}}}, "structure": {"cell": {"a": 6.964, "c": 8.548}, "sites": [["Li", "1a", 0, 0, 0], ["Tl", "1b", 0, 0, 0.5], ["Tl", "2d", "1/3", "2/3", 0.1489], ["Cr", "2d", "1/3", "2/3", 0.6682], ["Cl", "3f", 0.5, 0, 0.5], ["Cl", "6i", 0.1704, 0.8296, 0.8255]], "relaxed_in": "r²SCAN+U (U = 1 eV on Cr)", "starting_structure": "a calculated one from the Alexandria database"}, "ground_state": {"method": "r²SCAN+U", "program": "dft", "energy_above_hull_meV_per_atom": 26, "magnetic_order": "ferromagnetic", "kind_of_order_is_decided_in_this_method": false}, "notes_on_the_results": {"notes": ["By Löwdin's projections, Cl1's p orbital along the axis of Vzz holds 1.68 electrons, and the two across it 1.89 each on average; Cl2's p orbital along the axis of Vzz holds 1.74 electrons, and the two across it 1.88 each on average. These counts move charge from anions to cations, so they compare only between sites with like neighbours, and to about 0.03 electron. In our tests such counts followed large changes of a gradient, but not always those of about 10%.", "The gradients are those of the magnetic state, whose order, uneven filling of the orbitals or slight distortion can give a site a gradient or an asymmetry that the structure's symmetry forbids. Where it makes a site's atoms differ, the largest is given. Vzz runs from +14.4 to +15.7 at Cl1 and from +7.9 to +10.8 at Cl2. An NQR line leaves out the hyperfine field of that order, which would split it.", "Where the asymmetry is near 1, Vzz's sign and axis say little.", "The remaining notes are on the crystal's structure and ground state.", "The magnetic order is undecided, since the lowest states are too close to rank with confidence.", "In its magnetic order, a distortion strains the crystal by up to 0.8% and shifts atoms by up to 0.06 Å, which is averaged out in the structure that is given.", "The electrons with a U may settle in several states, and this is the lowest that a search found in this cell."]}, "run_times": {"this_property": ["r²SCAN+U single point with electric field gradients (15 atoms, 120 k-points, spin-polarised): 44 s on 16 vCPUs (Intel Xeon).", "r²SCAN+U single point (15 atoms, 120 k-points, spin-polarised): 47 s on 16 vCPUs (Intel Xeon).", "Together these used 24 vCPU-minutes."]}}